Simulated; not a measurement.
{"formula": "MnCo2Ni8", "space_group": "C2/m", "property": "magnetic ground state among collinear orders", "method": {"name": "r²SCAN", "program": "dft", "known_error": "On metals of V to Ni other than oxides and halides in our tests, it told rightly whether a magnet has a net moment or is an antiferromagnet in 82 of 96, made strong magnets' net moments 14% too large on average, and gave moments to 13 of 22 that have no magnetic order. Its competing phases and elements may have used any of our builds. Put on one zero, their energies agreed within 0.13 meV per atom in nine of ten, but about one magnetic run in fifty ended in another state."}, "notes": ["The moments are spins alone, and a site's is that within a sphere whose radius is about 0.4 of its atom's shortest bond.", "A label such as Ni1 counts that element's sites, in the structure's order.", "Moments that are too large can reverse the polarisation's sign, as they do in iron.", "r²SCAN puts the magnetic metals Cr, Fe and Co too low in energy beside many of their compounds, so one that has been made can seem unstable, most of all where that element is among its competing phases.", "In our tests r²SCAN made most magnetic metals' net moments too large, a few by over half. A weak moment can be several times too large, and even a large one may not be real."], "caution": "Some of these results are doubtful; see the notes after them.", "structure": {"cell": {"a": 12.678, "b": 3.523, "c": 5.498, "beta": 104.48}, "sites": [["Mn", "2a", 0, 0, 0], ["Co", "4i", 0.2715, 0, 0.3654], ["Ni", "4i", 0.0916, 0, 0.4562], ["Ni", "4i", 0.1837, 0, 0.9103], ["Ni", "4i", 0.3625, 0, 0.8136], ["Ni", "4i", 0.4517, 0, 0.2775]], "relaxed_in": "r²SCAN", "starting_structure": "a calculated one from the Alexandria database"}, "values": {"magnetic_order": "ferromagnetic", "kind_of_order_is_decided_in_this_method": true, "net_moment_μB_per_formula_unit": 13.03, "magnetisation_T": 1.28, "site_moments_μB": {"Mn": 3.51, "Co": 2.05, "Ni1": 0.76, "Ni2": 0.78, "Ni3": 0.78, "Ni4": 0.77}, "spin_polarisation_at_fermi_level_percent": -64, "list_of_orders": [{"order": "parallel spins", "energy_meV_per_magnetic_atom": 0}, {"order": "spins opposed in none of the Co–Co pairs at 2.45 Å, half of the Co–Mn pairs at 3.53 Å and half at 4.29 Å", "energy_meV_per_magnetic_atom": 51}, {"order": "spins opposed in 1/4 of the Co–Co pairs at 2.45 Å, none of the Co–Mn pairs at 3.53 Å and 1/4 at 4.29 Å", "energy_meV_per_magnetic_atom": 60}, {"order": "Co opposed to Mn (spins opposed in none of the Co–Co pairs at 2.45 Å, all of the Co–Mn pairs at 3.53 Å and all at 4.29 Å)", "energy_meV_per_magnetic_atom": 65}, {"order": "spins opposed in all of the Co–Co pairs at 2.45 Å, none of the Co–Mn pairs at 3.53 Å and none at 4.29 Å", "energy_meV_per_magnetic_atom": 85}]}, "ground_state": {"method": "r²SCAN", "program": "dft", "energy_above_hull_meV_per_atom": 24}, "notes_on_the_results": {"notes": ["By their coarse meshes of k-points, the list's energies can be several meV off.", "The polarisation is averaged over about 0.1 eV, and is negative since it favours the minority spin.", "This is the lowest state found from 15 collinear starts. The list's distances and energies, per Mn or Co or Ni atom, are from rougher runs with fewer k-points, on the structure relaxed from parallel spins. With the two compared states relaxed and with the full k-points, the best other state lies 50 meV per Mn or Co or Ni atom higher. The list leaves out further states, from +68 up."]}}